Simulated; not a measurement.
{"formula": "Pa6BCl15", "space_group": "Im-3m", "property": "Bader charges", "method": {"name": "r²SCAN+rVV10, with Bader's analysis of the density", "program": "our DFT code", "known_error": "In our tests on over 100 crystals, our DFT code's and VASP's mean charges of an element differed by 0.01 e in the median, and by about 0.3 e at most, in perchlorates, where our DFT code's match a calculation with all the electrons."}, "notes": ["A Bader charge is not an oxidation state: in a salt it's usually smaller, and in an alloy it also counts how the atoms share the space.", "Our own script averages the atoms' charges, and gives any maximum of the density on a bond between two like atoms of a non-metal or metalloid to those atoms.", "The values leave out spin–orbit coupling.", "The remaining notes are on the crystal's structure and ground state.", "Few compounds of Pa have been made, so a missing competing phase is likelier than usual.", "A partly filled 5f shell has several states in r²SCAN, and a calculation can end in one that is up to 0.1 eV per atom above the lowest, with another gap and another ranking of the magnetic orders.", "r²SCAN puts the filled 5f levels of protactinium too high and the empty ones too low, so the real gap may be much wider than r²SCAN's, as it was by 1.5 to 2 eV in our tests of three dioxides.", "The ground state's band edges weren't searched for again with spin–orbit coupling, so its gap with that may be too wide. The ground state's two gaps alone don't show whether spin–orbit coupling has inverted the bands.", "With spin–orbit coupling a gap in r²SCAN+rVV10 is usually too narrow, unless the bands are inverted, so it needn't be nearer the real one than the gap without.", "r²SCAN+rVV10 can choose the wrong magnetic order, or give one to a crystal that really has none."], "caution": "The crystal's structure or ground state is in some doubt; see the notes after the results.", "values": {"mean_charges_e": {"Pa": 2.03, "B": -2.06, "Cl": -0.67}, "mean_basin_volumes_Å3": {"Pa": 21.2, "B": 16.8, "Cl": 31.2}}, "structure": {"cell": {"a": 10.716}, "sites": [["Pa", "12e", 0.2404, 0, 0], ["B", "2a", 0, 0, 0], ["Cl", "6b", 0, 0.5, 0.5], ["Cl", "24h", 0, 0.2538, 0.2538]], "relaxed_in": "r²SCAN+rVV10", "starting_structure": "a calculated one from the Alexandria database"}, "ground_state": {"method": "r²SCAN+rVV10", "program": "our DFT code", "energy_above_hull_meV_per_atom": 84, "magnetic_order": "antiferromagnetic"}, "notes_on_the_results": {"notes": ["The remaining notes are on the crystal's structure and ground state.", "The ground state's moments on protactinium are the spins alone, without the orbital moments that spin–orbit coupling brings. The real moments on protactinium, and their order, may be quite different, or they may vanish.", "In its magnetic order, a distortion strains the crystal by up to 0.3% and shifts atoms by up to 0.05 Å, which is averaged out in the structure that is given."]}, "run_times": {"this_property": ["Our DFT code, r²SCAN+rVV10 single point with Bader charges (44 atoms, 32 k-points, spin-polarised): 8.0 min on 16 vCPUs (Intel Xeon)."]}}